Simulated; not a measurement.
{"formula": "Y2Pt4GaGe3", "space_group": "P-4m2", "property": "optical response and colour of a metal", "method": {"name": "r²SCAN", "program": "dft", "known_error": "In our tests on 21 metals, its reflectance near 633 nm missed the measured one by 4 percentage points in the median, but by 19 to 28 in copper, TiN and AuAl₂, and in an earlier test by 38 in VN."}, "notes": ["The spectrum is that of independent particles, without local fields or spin–orbit coupling. The free electrons' damping isn't calculated, but taken as 0.1 eV. The transitions between bands are smeared by 0.1 eV, and their lifetimes, which would smooth peaks and dips, are left out.", "A reflectance is a flat surface's at normal incidence, and the colour is that of its mirror reflection in daylight. They and ε are means over polarisations. The film is free-standing and has that mean ε, and the sunlight is AM1.5G. The sphere is far smaller than the wavelength, and a value for a range is a mean over photon energy.", "The lowest plasmon is taken as the first energy at which ε₁ rises through zero with an ε₂ under 2, or under 5 if that zero is sharp. The strongest peak of energy loss can lie far higher. Over 8 eV ε₁ often grazes zero, so the plasmon can be many eV wide, and another zero could have counted. Its energy hasn't been tested against measurement."], "structure": {"cell": {"a": 4.238, "c": 10.217}, "sites": [["Y", "2g", 0, 0.5, 0.2506], ["Pt", "1a", 0, 0, 0], ["Pt", "1b", 0.5, 0.5, 0], ["Pt", "2g", 0, 0.5, 0.6312], ["Ga", "1c", 0.5, 0.5, 0.5], ["Ge", "1d", 0, 0, 0.5], ["Ge", "2g", 0, 0.5, 0.8667]], "relaxed_in": "r²SCAN", "starting_structure": "a calculated one from the Alexandria database"}, "values": {"unscreened_plasma_energy_of_free_electrons_eV": 4.7, "least_unscreened_plasma_energy_over_polarisations_eV": 3.37, "polarisation_of_plasmon_and_onset": "across c", "lowest_plasmon_eV": 15.82, "interband_onset_eV": null, "reflectance_percent": {"450 nm": 41, "550 nm": 44, "633 nm": 53, "650 nm": 54}, "permittivity_at_633_nm": {"ε1": -3.9, "ε2": 11}, "interband_ε2": {"0.5 eV": 64, "0.75 eV": 38, "1 eV": 27, "1.25 eV": 23, "1.5 eV": 17, "2 eV": 11, "3 eV": 8.9, "5 eV": 8.0}, "plasmonic_quality_−ε1/ε2_at_633_nm": 0.35, "colour_CIELAB": {"L*": 73, "a*": 4, "b*": 6, "C*": 8}, "sunlight_absorbed_by_an_opaque_piece_percent": 41, "daylight_through_a_10_nm_film_percent": 40, "width_of_hyperbolic_range_eV": 0.0, "absorption_of_a_small_sphere_in_water_um2_per_um3": {"400 to 700 nm": 22, "700 to 1350 nm": 6.9}, "mean_interband_ε2_from_800_to_2500_nm": 31}, "ground_state": {"method": "r²SCAN", "program": "dft", "energy_above_hull_meV_per_atom": 4, "magnetic_order": "none"}, "notes_on_the_results": {"notes": ["The free electrons' plasma energy is 4.70 eV (5.2 across c and 3.4 along c). The plasmon is given for light polarised across c, where the crystal conducts best. That polarisation's ε₁ first rises through zero at 2.11 eV, but with an ε₂ of 11 that is too damped to count as a plasmon. The lowest zero that is sharp, or has little loss, is the plasmon at 15.82 eV.", "For light polarised across c, the ε₂ of the transitions between bands is already over 1 at 0.3 eV, the lowest energy that is looked at, so no onset is given. A clear window, in which it stays under 1 just above the plasmon, is looked for only where the plasmon lies under 5 eV.", "At 633 nm, by axis, ε is −1.4 + 11i across c and −8.9 + 11i along c. Depending on the polarisation, it reflects 47% across c and 65% along c, a contrast of 18 points.", "The absorption of a small sphere of it in water has no strong, clear peak between 0.5 and 5 eV, but rises to 53 μm² per μm³ by 5 eV. The sphere's plasmon needs ε₁ near −3.5 and a small ε₂.", "From 4.85 eV to 6.17 eV, ε₁ is negative for one polarisation and positive for another, and that is the widest of several such stretches. But to count as hyperbolic it has to be larger in size than ε₂ in both, and no such range is 0.05 eV wide. Within that stretch it comes nearest at 5.30 eV, where ε is 1.3 + 6.6i across c and −1.6 + 7.9i along c."]}, "run_times": {"this_property": ["r²SCAN single point with independent-particle optics (10 atoms, 300 k-points, 75-point k-mesh for the optics, 162 bands, k·p interpolation between the k-points): 95 s on 4 vCPUs (AMD EPYC)."]}}